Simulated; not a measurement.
{"property": "migration barrier of a dopant or an impurity", "host": "ZnSe", "host_structure": "zinc-blende", "guest": "Al", "defect": "interstitial Al", "charge": 3, "unpaired_electrons": 0, "choice_of_charge": "A rough first look in r²SCAN tried the charges +3 and +1. This one was taken as the lowest of those over part of the gap. It needn't be the stable one at a given Fermi level.", "definition": "The highest point of the lowest path that was found on which the guest can travel without end in at least one direction, counted from the defect's lowest form (a form is a relaxed local minimum), at a fixed charge and spin. As for diffusion in equilibrium, the path needn't pass through that form, though a guest that starts there has to get out of it first. The guest may take a host atom's site while that atom stays beside it (within 3.3 Å for the lowest form, unless the path has a lower one, and about 4.7 Å on the way, or 0.3 Å more in the larger cell). It leaves out the energy to form the defect, and any trapping at others.", "method": "Plane-wave PAW DFT in our DFT code, on the host's r²SCAN lattice, with the supercell fixed and all atoms free. Forms were relaxed from many starts and joined by climbing-image elastic bands, in r²SCAN at 420 eV, in 64 sites with 2×2×2 k-points. The search then went on from its low forms and hops in 128 sites with one mean-value k-point. In all it took 62 relaxations and 37 bands in r²SCAN. r²SCAN's barrier is from single points on the deciding structures, at 520 eV with 2×2×2 k-points. HSE06's adds to each of those the change from r²SCAN to HSE06 in the 64-site cell, where both relaxed the forms and the bands. HSE06 had no search of its own. The barrier has no spin polarisation. Single points at 420 eV, with the searches' k-points, then tested the lowest form and the highest saddle against r²SCAN's triplet and, if that lay under 2.5 eV above, against a start with opposite spins. Warnings about magnetism can come from those. A charged cell has a uniform background, and no correction, which would nearly cancel in a barrier. There is no zero-point, thermal, spin–orbit or added dispersion term.", "known_errors": "Against measured barriers of interstitials, r²SCAN missed 13 in covalent semiconductors, mostly silicon, by 0.11 eV on average (at worst 0.75 too low); 5 of H, Li and He in TiO₂, SnO₂ and In₂O₃ by 0.42 eV on average (at worst 1.15 too low); and 10 loosely measured ones, most in nitrides, by 0.43 eV on average (at worst 1.15 too low). HSE06 did about as well. None was of a halogen or in HfO₂, ZrO₂ or Al₂O₃, and a measured barrier can include trapping or be along a harder direction. The search can miss a lower form or path. A second one, with other random starts and twice the effort, moved 3 of 97 barriers by over 0.1 eV. VASP, on the same structures, came within 0.02 eV of 18 r²SCAN barriers of closed-shell defects in hosts with a gap, on average, and 0.11 at worst.", "doubts": ["Some of these results are doubtful; see the notes after them."], "migration_barrier_eV": {"r2SCAN": 1.51, "HSE06": 1.54}, "r2SCAN_barrier_is_for_travel": "in all three dimensions", "directions": {"about": "These are r²SCAN's as relaxed, and those by extent count from form A. Directions and planes are in the conventional cell, and stand for their equivalents, which together may span more dimensions than one path does. All but the lowest had a lighter search, and so are upper bounds.", "r2SCAN_barriers_by_extent_of_travel_eV": {"in all three dimensions": 1.5}, "if_it_never_rests_on_a_host_site": {"r2SCAN_barrier_eV": 1.23, "from_a_form_whose_r2SCAN_energy_is_eV": 0.27, "which_is": "Al between the sites. Nearest to the guest are 4 Se at 2.39 Å."}}, "path": {"about": "Structures and energies here are r²SCAN's as relaxed, before the final single points, and energies count from form A. A letter stands for all of a form's copies by symmetry, and a hop may be taken either way. Up to five of the lowest forms are listed, with those on the path. Other atoms than those named may lie well off their sites.", "forms": {"A": {"r2SCAN_energy_eV": 0.0, "is": "Al on a site of Zn, with a displaced Zn atom 3.1 Å from it. Nearest to the guest are 4 Se at 2.39 to 2.46 Å."}, "B": {"r2SCAN_energy_eV": 0.27, "is": "Al between the sites. Nearest to the guest are 4 Se at 2.39 Å."}, "C": {"r2SCAN_energy_eV": 1.41, "is": "Al between the sites. Nearest to the guest are 6 Se at 2.73 to 2.74 Å and 4 Zn at 2.74 Å."}}, "hops": [{"hop": 1, "between": ["B", "C"], "largest_moves": "Al by 2.5 Å", "r2SCAN_energies_along_it_eV": [0.27, 0.65, 1.27, 1.5, 1.45, 1.41], "is_the_highest": true}], "a_sequence_of_hops_that_repeats": [1, 1], "at_the_highest_saddle": "Nearest to the guest are 3 Se at 2.42 Å and 3 Zn at 2.70 Å.", "r2SCAN_top_of_the_lowest_path_found_that_passes_through_A_as_relaxed_eV": 1.68}, "r2SCAN_as_relaxed_by_sites_in_the_supercell_eV": {"64": 1.48, "128": 1.5, "64, for the larger cell's form and saddle": 1.48}, "structures": {"about": "The cells are the host's r²SCAN ones. The atoms are those within 4.5 Å of the guest, in Å from it, as r²SCAN relaxed them. The saddle needn't lie beside the lowest form.", "space_group": "F-43m (216)", "conventional_cell_ang": [[5.666, 0.0, 0.0], [0.0, 5.666, 0.0], [0.0, 0.0, 5.666]], "supercell_ang": [[0.0, 11.332, 11.332], [11.332, 0.0, 11.332], [11.332, 11.332, 0.0]], "lowest_form": ["Al 0.00 0.00 0.00", "Se -1.41 1.31 -1.41", "Se 1.41 1.31 1.41", "Se -1.37 -1.51 1.37", "Se 1.38 -1.50 -1.37", "Zn 0.00 -3.07 0.00", "Zn 2.85 2.77 -0.04", "Zn 0.04 2.77 -2.85", "Zn -0.05 2.77 2.86", "Zn -2.86 2.77 0.04", "Zn 2.86 -0.13 2.87", "Zn -2.87 -0.13 -2.86", "Zn 2.99 0.03 -2.99", "Zn 3.01 -2.98 0.07", "Zn -0.07 -2.99 -3.01", "Zn 0.06 -2.98 3.01", "Zn -3.02 -2.99 -0.06", "Zn -3.00 0.03 3.00"], "highest_saddle": ["Al 0.00 0.00 0.00", "Se -0.41 0.41 2.35", "Se -0.41 -2.35 -0.41", "Se 2.35 0.41 -0.41", "Zn 1.12 -1.13 -2.18", "Zn 1.12 2.18 1.13", "Zn -2.19 -1.13 1.13", "Zn -1.86 1.85 -1.85", "Se -3.24 0.41 -0.41", "Se -0.40 3.24 -0.41", "Se -0.40 0.41 -3.24", "Zn 3.89 -1.07 1.07", "Zn 1.07 -3.89 1.07", "Zn 1.07 -1.07 3.89", "Se 2.44 -2.44 2.44"]}, "notes_on_the_results": {"doubts": ["In r²SCAN a form with the displaced host atom further from the guest, or the host further rearranged, lies up to 0.2 eV below the lowest compact form. It isn't the zero here, so the barrier may be too low by that much, or the defect may break up before it travels."]}, "warnings_in_any_run_including_those_set_aside": {"cutoff_below_recommended": "The cutoff of 420 eV is below the recommended 500 eV.", "neb_end_point": "The last end point has a residual force of 0.0526 eV/Å, so the barrier from this end point is underestimated.", "lost_moment": "An atom or the cell lost its initial magnetic moment."}, "run_times": ["a first look at one charge, with several r²SCAN relaxations side by side, in our DFT code (65 atoms): 677 s on 16 vCPUs (AMD EPYC).", "a stretch of the search, which is many r²SCAN relaxations and elastic bands, in our DFT code, 4 runs (65 to 129 atoms): 1,637 to 6,366 s each on 16 vCPUs (AMD EPYC).", "r²SCAN single point, in our DFT code, 2 runs (65 atoms): 56 to 116 s each on 16 vCPUs (AMD EPYC, Intel Xeon).", "r²SCAN single point, at the higher cutoff and on the finer mesh, in our DFT code, 3 runs (129 atoms): 194 to 216 s each on 16 vCPUs (AMD EPYC).", "relaxations in r²SCAN and then in HSE06, in our DFT code (65 atoms): 614 s on 16 vCPUs (Intel Xeon).", "elastic bands in r²SCAN and then in HSE06, with their ends' relaxations, in our DFT code, 2 runs (65 atoms): 1,159 to 2,229 s each on 16 vCPUs (AMD EPYC).", "HSE06 single point, in our DFT code (65 atoms): 327 s on 16 vCPUs (AMD EPYC).", "r²SCAN single points that test a closed shell against spin-polarised states, in our DFT code (129 atoms): 481 s on 16 vCPUs (AMD EPYC).", "r²SCAN and HSE06 single points that test a closed shell against spin-polarised states, in our DFT code, 2 runs (65 atoms): 970 to 975 s each on 16 vCPUs (AMD EPYC)."]}